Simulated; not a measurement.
{"formula": "Ho2Ni2In", "space_group": "Cmmm", "property": "orbital make-up of the electronic states", "method": {"name": "r²SCAN, with Löwdin's projections of the states", "program": "our DFT code", "known_error": "In our tests on 61 crystals, our DFT code and VASP agreed within 0.05 eV on a centre and 1 point on a share nine times in ten, but another choice of orbitals often changes a share by 10 to 60% of itself, and typically moves a centre by 0.1 eV, or by 0.3 for an early metal's d and 0.7 for a metal's p."}, "notes": ["Our DFT code projects the states on free atoms' orbitals, made orthogonal by Löwdin's method, and our own script averages over energy, so counts and shares are approximate.", "A shell's centre is the mean energy of the middle 80% of its filled states, over all its element's atoms, and its marks are the means around their 10% and 90% points. Its count includes its share of the bonds, so a formally empty shell has one too.", "Energies are from the Fermi level, and states are counted down to −12 eV, or −17 for Ho 5d, In 5s and In 5p. A shell may have gaps between its marks, so its centre is a mean and needn't be a level. Weight in a distant band can pull a mark far out, and the centre too.", "Densities of states are of both spins, and are converged to about 5%, except beside narrow peaks and in dips. Those at the Fermi level are averaged over about 0.1 eV, so beside a steep edge they take in its tail.", "The rest of the states lies in shells that aren't named, such as most elements' outer s, or in no orbital, as between the atoms. Most metals' empty p shells aren't projected on, so their neighbours' counts and shares take in part of that weight.", "The d shell of Ho is wide enough to take in part of the neighbours' states, so its weight in the filled states and at the Fermi level can be too high.", "These states are calculated without spin–orbit coupling, which would split In 5p.", "The remaining notes are on the crystal's structure and ground state.", "Ho is calculated as trivalent, with its 4f electrons held in the core, so their moment and levels are left out. Its PAW file is pslibrary's, regenerated with an added f projector that was set by agreement with VASP."], "caution": "The crystal's structure or ground state is in some doubt; see the notes after the results.", "values": {"filled_shells": {"Ho 5d": {"electrons_per_atom": 2.2, "centre_eV": -2.34, "lower_mark_eV": -4.8, "upper_mark_eV": -0.5}, "Ni 3d": {"electrons_per_atom": 8.9, "centre_eV": -1.94, "lower_mark_eV": -2.9, "upper_mark_eV": -0.9}, "In 5s": {"electrons_per_atom": 1.2, "centre_eV": -5.76, "lower_mark_eV": -7.4, "upper_mark_eV": -2.7}, "In 5p": {"electrons_per_atom": 2.3, "centre_eV": -2.15, "lower_mark_eV": -5.2, "upper_mark_eV": -0.5}}, "states_at_the_fermi_level_per_eV_per_atom": 0.5, "mean_states_per_eV_per_atom_in_ranges_from_the_fermi_level": {"−1.5 to 0 eV": 1.13, "−0.3 to 0 eV": 0.51, "0 to 0.3 eV": 0.54, "0 to 1.5 eV": 0.61}, "shares_at_the_fermi_level_percent": {"Ho 5d": 37, "Ni 3d": 31, "In 5p": 17, "In 5s": 2, "the rest": 14}, "states_at_the_fermi_level_per_eV_per_atom_of_its_element": {"Ho 5d": 0.46, "Ni 3d": 0.38, "In 5s": 0.038, "In 5p": 0.42}}, "structure": {"cell": {"a": 3.867, "b": 14.139, "c": 3.619}, "sites": [["Ho", "4i", 0, 0.1387, 0], ["Ni", "4j", 0, 0.3005, 0.5], ["In", "2c", 0.5, 0, 0.5]], "relaxed_in": "r²SCAN", "starting_structure": "a calculated one from the Materials Project"}, "ground_state": {"method": "r²SCAN", "program": "our DFT code", "energy_above_hull_meV_per_atom": 0, "magnetic_order_without_4f_moments": "none"}, "notes_on_the_results": {"notes": ["Within 1.5 eV of the Fermi level the density of states, per eV and atom and averaged over about 0.1 eV, is highest (2.51) at the lower end of that range. Within 1.5 eV of the Fermi level it is lowest (0.50) at the Fermi level.", "The remaining notes are on the crystal's structure and ground state.", "Learned potentials relaxed some other structures of this formula and put them higher, and DFT didn't calculate them, so one may still be lower."]}, "run_times": {"this_property": ["Our DFT code, r²SCAN single point with density of states (5 atoms, 10×10×10 k-mesh, 18×18×18 k-mesh for the density of states): 24 s on 16 vCPUs (AMD EPYC)."]}}